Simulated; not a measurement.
{"formula": "K2Na2Gd4Nb2O13", "space_group": "C2/c", "property": "relaxed structure and formation energy", "method": {"name": "r²SCAN", "program": "dft", "known_error": "On oxides and halides in our tests, it missed measured formation enthalpies by 0.07 eV per atom and volumes by 1% on average. Its competing phases and elements may have used any of our builds. Put on one zero, their energies agreed within 0.13 meV per atom in nine of ten, but about one magnetic run in fifty ended in another state."}, "notes": ["A learned potential took the relaxation's first steps, and DFT finished it. No distortion of lower symmetry was looked for, except any that an order of spins or orbitals brings, so the crystal may be unstable against one.", "The hull is built from a list of measured and predicted phases of these elements, in the same method. Most of those were relaxed by a learned potential and then loosely by DFT, which in a few left the potential's cell as it was.", "In our tests the cohesive energies of 22 transition metals missed by 0.4 eV per atom on average, and a compound carries its elements' errors in proportion.", "A label such as Gd1 counts that element's sites, in the structure's order.", "Our list of phases has no other structure of this formula, so none was compared.", "In a wide-gap oxide of Ti, V, Nb, Ta, Mo or W, the gap in r²SCAN is typically 0 to 15% below the measured edge of absorption, by our tests.", "r²SCAN can choose the wrong magnetic order, or give one to a crystal that really has none."], "caution": "Some of these results are doubtful; see the notes after them.", "structure": {"cell": {"a": 24.022, "b": 5.632, "c": 11.151, "beta": 116.38}, "sites": [["K", "8f", 0.2492, 0.0543, 0.1329], ["Na", "8f", 0.1587, 0.4612, 0.5225], ["Gd", "8f", 0.0623, 0.4632, 0.6717], ["Gd", "8f", 0.0626, 0.0463, 0.9496], ["Nb", "8f", 0.1506, 0.0348, 0.2824], ["O", "4e", 0, 0.7424, 0.25], ["O", "8f", 0.0009, 0.2513, 0.4764], ["O", "8f", 0.0999, 0.2311, 0.3396], ["O", "8f", 0.1298, 0.1905, 0.6373], ["O", "8f", 0.1314, 0.2754, 0.1395], ["O", "8f", 0.1345, 0.2265, 0.877], ["O", "8f", 0.2353, 0.0653, 0.376]], "relaxed_in": "r²SCAN", "before_relaxation": {"source": "a measured one from the Crystallography Open Database", "space_group": "C2/c", "cell": {"a": 24.03, "b": 5.643, "c": 11.171, "beta": 116.42}, "sites": [["K", "8f", 0.2495, 0.0548, 0.1337], ["Na", "8f", 0.1588, 0.4608, 0.5225], ["Gd", "8f", 0.0624, 0.4638, 0.6721], ["Gd", "8f", 0.0626, 0.0453, 0.9493], ["Nb", "8f", 0.1503, 0.0349, 0.282], ["O", "4e", 0, 0.7416, 0.25], ["O", "8f", 0.001, 0.2514, 0.4765], ["O", "8f", 0.0994, 0.2302, 0.3381], ["O", "8f", 0.1297, 0.1884, 0.6373], ["O", "8f", 0.1319, 0.2757, 0.1402], ["O", "8f", 0.1349, 0.2251, 0.8768], ["O", "8f", 0.2346, 0.0671, 0.3756]]}}, "values": {"formation_energy_eV_per_atom": -3.089, "energy_above_hull_meV_per_atom": 0, "cohesive_energy_eV_per_atom": 6.12, "band_gap_eV": 4.28, "gap_is_direct": false, "least_direct_gap_eV": 4.3, "density_g_per_cm3": 5.64, "volume_Å3_per_atom": 14.69, "magnetic_order": "antiferromagnetic", "kind_of_order_is_decided_in_this_method": false, "net_moment_μB_per_formula_unit": 0.0, "dimensions_of_bonding": 3, "is_polar": false, "nearest_neighbours_Å": {"Nb–O": 1.84, "Na–O": 2.26, "Gd–O": 2.32, "K–O": 2.79}, "neighbours": {"K": "10 O at 2.79 to 3.27 Å", "Na": "5 O (1 at 2.26, 3 at 2.29 and 1 at 2.30 Å) [NaO₅ square pyramid]", "Gd1 and Gd2": "7 O at 2.32 to 2.55 Å", "Nb": "5 O at 1.84 to 1.98 Å", "O1": "4 Gd (2 at 2.35 and 2 at 2.38 Å)", "O2": "4 Gd (1 at 2.32 and 3 at 2.34 Å)", "O3": "1 Nb at 1.95 Å, 1 Na at 2.30 Å and 2 Gd at 2.39 and 2.40 Å", "O4, O5 and O6": "1 Nb at 1.94 to 1.98 Å, 1 Na at 2.26 to 2.29 Å, 2 Gd at 2.36 to 2.55 Å and 2 K at 3.10 to 3.27 Å", "O7": "1 Nb at 1.84 Å, 1 Na at 2.29 Å and 4 K at 2.79 to 2.91 Å"}, "shortest_distances_of_other_pairs_Å": {"Gd–Nb": 3.36, "K–Na": 3.36, "Na–Gd": 3.4, "K–Nb": 3.45, "Na–Nb": 3.54, "Gd–Gd": 3.57, "K–K": 3.71}, "lowest_mixture_of_other_formulas": [{"formula": "KNaGdNbO5", "space_group": "P4/nmm", "share_of_atoms": 0.783, "formation_energy_eV_per_atom": -2.904, "structure_is_from": "the Materials Project"}, {"formula": "Gd2O3", "space_group": "Ia-3", "share_of_atoms": 0.217, "formation_energy_eV_per_atom": -3.722, "structure_is_from": "the Materials Project"}], "energy_above_that_mixture_meV_per_atom": -7}, "measured": ["Measured at 294 K: a = 24.030 Å, b = 5.643 Å, c = 11.171 Å and β = 116.42° (Jagau et al., Inorganic Chemistry, 2009; COD 4303015). The relaxed volume is 0.4% smaller. In the measured cell, the relaxed fractional coordinates put every atom within 0.02 Å of its measured place.", "Measured: volume 14.74 Å³/atom (294 K, diffraction)."], "notes_on_the_results": {"notes": ["Through its 5 O, Na shares edges with 4 Gd, and corners with 5 Nb. Through its 7 O, each Gd shares edges with 2 Na, 5 Gd and 2 Nb, and corners with 3 Gd. Through its 5 O, Nb shares edges with 4 Gd, and corners with 5 Na. That count leaves out K.", "The formation energy is relative to bcc K, bcc Na, ferromagnetic hcp Gd, bcc Nb and O₂ molecules.", "The relaxed crystal is itself among the listed phases, one from the Materials Project, and the Materials Project or the COD lists a sample in its space group.", "The magnetic order is undecided, since the lowest states are too close to rank with confidence.", "The band gap is indirect, from Γ to the zone-boundary point k = (0.5, 0.5, 0). The least direct gap lies at Γ. Here k is in the reciprocal axes of the conventional cell."]}, "run_times": {"relaxation_and_ground_state": ["The learned potential PET-OMat, first guess at the structure, which DFT may not use (46 atoms): 13 s on 4 vCPUs (AMD EPYC).", "r²SCAN single point (46 atoms, 16 k-points, spin-polarised): 4 s on one H100 GPU.", "r²SCAN single point, 3 runs (spin-polarised): from 29 s (46 atoms, 24 k-points, light settings) to 73 s (46 atoms, 64 k-points) on 16 vCPUs (AMD EPYC), summing to 2.4 min.", "r²SCAN single point, 2 runs (46 atoms, 64 k-points, spin-polarised): 3.9 to 6.8 min each on 4 vCPUs (Intel Xeon).", "r²SCAN relaxation (46 atoms, 16 k-points, spin-polarised, 7 steps): 6 s on one H100 GPU.", "r²SCAN single point, 53 runs (spin-polarised, light settings): from 14 s (46 atoms, 16 k-points) to 41 s (92 atoms, 8 k-points) on 16 vCPUs (AMD EPYC), summing to 24 min.", "r²SCAN single point with band energies (46 atoms, 64 k-points, bands at 45 k-points, spin-polarised): 4.2 min on 16 vCPUs (Intel Xeon).", "r²SCAN single point with band energies (46 atoms, 64 k-points, bands at 18 k-points, spin-polarised): 7 s on one H100 GPU.", "Together these used 9.0 vCPU-hours and 16 s of an H100."]}}